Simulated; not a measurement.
{"material": "amorphous Lu₀.₇Mg₀.₃O₁.₃₅ on 4H-SiC", "family": "amorphous insulators on GaN and silicon carbide", "design": {"channel": "4H-SiC", "host": "Lu", "guest": "Mg", "share": 0.3, "nitrogen": 0}, "what": "band alignment of amorphous Lu₀.₇Mg₀.₃O₁.₃₅ on 4H-SiC(0001)", "method": "The line-up is the mean of 10 stacks in r²SCAN, and the insulator's edges are the median of 6 vibrating cells in dielectric-dependent PBE0. All were quenched with the learned potential PET-MAD. The channel's edges are HSE06's, with spin–orbit coupling. The code is our DFT code, but for the channel's lattice and spin–orbit shift and the permittivity, which are VASP's. The interfaces are abrupt, with no interlayer. A stack has a gap if r²SCAN gives it over 0.3 eV at its one k-point. The others are averaged in, and the barriers are unsound if they are the majority. The optical permittivity is from r²SCAN in VASP.", "check_against_measurements": {"summary": "Barriers for holes were compared with 18 photoemission values from three groups, mostly of simple oxides on GaN. A change of insulator within one group's values was 0.63 eV off, against 1.03 eV for predicting no change, but among the metal oxides alone it was hardly better than predicting no change. Barriers for electrons failed the same check (1.6 eV off, no better than no change), and oxynitrides, the interface's own dipole and the other properties are unchecked.", "properties": {"barrier for holes": {"bar": "missed, with an error in a change of 0.63 eV, where 0.5 was allowed and predicting no change gives 1.03", "least_change_taken_as_resolved": "0.65 eV"}}, "failed": {"barrier for electrons": "an error in a change of 1.63 eV, against a bar of 0.50 and 1.60 for predicting no change"}}, "known_limit": "Against 12 measured cases on GaN and SiC, ten of this method's conduction edges were within about 0.8 eV, as often high as low. MgO's was about 3 eV too low, and that of an oxide of Al and Ti 1.5 eV too high. So a change in the barrier for electrons between insulators was no better than predicting none.", "caveats": ["By our own rule, a cell is partly crystallised if its cations' strongest Bragg peak is over half a perfect crystal's. Glassy ones have 0.15 to 0.4 of it, and some lie between.", "The hybrid's gaps of these glasses can miss those of real films by about 2 eV either way. Silica's is 9.9 eV against a measured 8.9 (Afanas'ev and Stesmans, 2000), and MgO's barriers on GaN are 2.3 eV for holes and 0.1 for electrons, against a measured 1.2 and 2.8 (Supardan and colleagues, 2019)."], "percent_of_stacks_with_a_gap": 100.0, "channel_gap_ev": 3.137, "values": {"electron_barrier_ev": -0.01, "hole_barrier_ev": 2.531, "insulator_gap_ev": 5.658, "density_g_cm3": 8.052, "optical_permittivity": 3.556}, "standard_errors_of_sampling": {"electron_barrier_ev": 0.118, "hole_barrier_ev": 0.105, "insulator_gap_ev": 0.052, "density_g_cm3": 0.068, "optical_permittivity": 0.025}, "partly_crystallised_but_counted_with_the_rest": {"stacks": "1 of 10", "cells_of_the_glass": "0 of 6"}, "definitions": "The barrier for holes is the channel's valence edge less the insulator's, and that for electrons is the insulator's conduction edge less the channel's. By our own rule, the glass's valence edge passes over one filled level for every 20 anions, which in oxides usually puts it 0.2 to 0.7 eV under the highest, and with nitrogen can put it further. Its conduction edge passes over up to as many empty levels that are spread over fewer than ten atoms.", "run_times": ["r²SCAN and HSE06 on the channel's crystal in our DFT code (8 atoms): 8 s on 16 vCPUs (Intel Xeon).", "melt, quench and vibrations of the glass with PET-MAD, 6 runs (108 atoms): 1,909 to 2,036 s each on 4 vCPUs (AMD EPYC).", "r²SCAN relaxation of the glass in our DFT code, 6 runs (108 atoms): 130 to 658 s each on 16 vCPUs (AMD EPYC, Intel Xeon).", "levels of the glass in our DFT code, once with HSE06 and twice with dielectric-dependent PBE0, 6 runs (108 atoms): 650 to 868 s each on 16 vCPUs (AMD EPYC, Intel Xeon).", "melt and quench of the insulator on the channel with PET-MAD, 10 runs (281 atoms): 825 to 1,439 s each on 16 vCPUs (AMD EPYC, Intel Xeon).", "r²SCAN relaxation of the stack in our DFT code, 10 runs (377 atoms): 277 to 1,169 s each on 16 vCPUs (Intel Xeon)."]}